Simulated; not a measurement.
{"formula": "TeO2", "space_group": "P2_12_12_1", "property": "Seebeck coefficient against doping and temperature", "of": {"carriers": "electrons"}, "method": {"name": "Boltzmann equation at a constant relaxation time, on HSE06's bands with spin–orbit coupling, as our own script fitted them to its levels and r²SCAN's", "program": "The DFT code and BoltzTraP2 26.3.1", "known_error": "In our only tests with gaps over 1 eV in r²SCAN, on three oxides and TiCoSb, whose gaps reach 2.2 eV, it fell short of all 14 measured coefficients, typically by a third. Our checks add no k-points between the lines that a note describes, so a value can occasionally be off by several times what they show, above all where many bands cross near an edge, as in a supercell."}, "notes": ["Each mass is that of one parabolic band with as many electrons and the same conductivity or Seebeck coefficient.", "The values without an axis are for grains of all orientations side by side.", "While one sign of carrier conducts, the coefficient depends on how the relaxation time changes with energy, and not on its length. The second set of values has scattering in proportion to the density of states, which in doped crystals missed measurements by more, nearly always falling short, and sometimes had the wrong sign.", "Doping only moves the Fermi level in the static crystal's bands, which is crude at 10²¹ per cm³. Phonon drag and polarons are left out, and whether the crystal can be so doped or so heated isn't calculated.", "The remaining notes are on the crystal's structure and ground state.", "The gap in r²SCAN is typically 20 to 30% too narrow, by our tests.", "With spin–orbit coupling a gap in r²SCAN is usually too narrow, so it needn't be nearer the real one than the gap without."], "values": {"net_doping_per_cm3": [1e+18, 1e+19, 1e+20, 1e+21], "seebeck_coefficient_microvolt_per_K": {"300 K": [-515, -319, -145, -47], "600 K": [-622, -425, -237, -89], "900 K": [-685, -487, -294, -125]}, "seebeck_coefficient_with_scattering_by_density_of_states_microvolt_per_K": {"300 K": [-460, -265, -92, -15], "600 K": [-549, -351, -163, -31], "900 K": [-606, -408, -215, -54]}, "seebeck_coefficient_by_axis_microvolt_per_K": {"a": {"300 K": [-513, -317, -143, -45], "600 K": [-618, -421, -232, -86], "900 K": [-681, -483, -289, -122]}, "b": {"300 K": [-516, -320, -146, -43], "600 K": [-623, -425, -236, -84], "900 K": [-682, -484, -290, -118]}, "c": {"300 K": [-516, -320, -146, -55], "600 K": [-628, -431, -243, -98], "900 K": [-695, -497, -303, -135]}}, "conductivity_over_relaxation_time_1e18_per_ohm_m_s": {"300 K": [0.037, 0.37, 3.6, 28], "600 K": [0.034, 0.33, 3.2, 26], "900 K": [0.029, 0.29, 2.8, 23]}, "conductivity_over_relaxation_time_by_axis_1e18_per_ohm_m_s": {"a": {"300 K": [0.046, 0.45, 4.3, 31], "600 K": [0.04, 0.4, 3.8, 29], "900 K": [0.033, 0.33, 3.2, 25]}, "b": {"300 K": [0.035, 0.35, 3.4, 27], "600 K": [0.032, 0.32, 3.1, 24], "900 K": [0.027, 0.27, 2.6, 21]}, "c": {"300 K": [0.031, 0.31, 3.0, 26], "600 K": [0.029, 0.29, 2.8, 24], "900 K": [0.026, 0.26, 2.5, 21]}}, "fermi_level_above_the_conduction_band_bottom_eV": {"300 K": [-0.09, -0.03, 0.05, 0.23], "600 K": [-0.24, -0.12, 0.01, 0.21], "900 K": [-0.42, -0.24, -0.05, 0.18]}, "conductivity_mass_in_electron_masses": {"300 K": [0.75, 0.75, 0.79, 1.0], "600 K": [0.84, 0.84, 0.87, 1.1], "900 K": [0.98, 0.99, 1.0, 1.3]}, "seebeck_mass_in_electron_masses": {"300 K": [1.2, 1.2, 1.3, 1.6], "600 K": [1.4, 1.4, 1.4, 1.6], "900 K": [1.5, 1.5, 1.5, 1.6]}, "highest_power_factor_over_relaxation_time_1e10_W_per_m_K2_s": {"300 K": 8.6, "600 K": 24, "900 K": 37}, "doping_at_that_power_factor_per_cm3": {"300 K": 4e+20, "600 K": 4e+20, "900 K": 6e+20}, "seebeck_coefficient_at_that_power_factor_microvolt_per_K": {"300 K": -80, "600 K": -137, "900 K": -157}, "with_a_coefficient_of_at_least_100_microvolt_per_K": {"highest_power_factor_over_relaxation_time_1e10_W_per_m_K2_s": {"300 K": 8.2}, "doping_at_that_power_factor_per_cm3": {"300 K": 2e+20}, "seebeck_coefficient_at_that_power_factor_microvolt_per_K": {"300 K": -102}}, "gap_of_these_bands_eV": 4.11}, "structure": {"cell": {"a": 4.433, "b": 4.882, "c": 8.785}, "sites": [["Te", "4a", 0.1184, 0.0321, 0.3975], ["O", "4a", 0.1712, 0.2464, 0.2246], ["O", "4a", 0.2252, 0.3572, 0.5397]], "relaxed_in": "r²SCAN", "starting_structure": "a measured one from the Crystallography Open Database"}, "ground_state": {"method": "r²SCAN", "program": "dft", "energy_above_hull_meV_per_atom": 0, "magnetic_order": "none"}, "notes_on_the_results": {"notes": ["The bands are r²SCAN's, corrected by a fit to HSE06's own levels at 40 k-points. Near the edges the fit misses a point that is left out of it by about 2 meV, on average.", "The bands have a gap of 4.11 eV, against a gap of 3.36 eV in r²SCAN with spin–orbit coupling.", "Within 0.3 eV of their bottom, the conduction bands have minima at a point near k = (0.36, 0.32, 0) (4 valleys, with one spin) and at a point near k = (0.37, 0.31, 0) (4 valleys, with one spin, 0.13 eV higher). Here k is in the reciprocal axes of the conventional cell. Valleys with a barrier of under 15 meV between them count as one. Where the coupling parts the spins, a valley that is named for a point may lie beside it. Where two bands cross, the interpolation can make the crossing look like a valley.", "The sums count the calculated bands' states within 1.2 eV of the band edges, with BoltzTraP2's limit on the Fermi function's argument (fd._FD_XMAX) set to 60. For the second set, our script finds the mean squared velocity at each energy in bins of 0.005 meV, on up to eight randomly shifted k-meshes.", "BoltzTraP2 interpolated the bands from 738 k-points that symmetry leaves distinct, and misses further points near the edges by about 1 meV. The crystal's lattice planes lie up to 8.8 Å apart, so each k-point near a band edge was put on a line of 12 across the zone, at right angles to those planes. As a check, the sums were repeated with lines of half as many, and with a Fourier series that is smoother from one line to the next, each time with other random shifts. That changes the given tables of Seebeck coefficients and conductivities by 2% or less, with a coefficient's size taken as at least 86 μV/K and at most 500.", "The highest power factor is sought among the dopings of 10¹⁷ to 10²¹ per cm³ that give the coefficient the carriers' own sign, and leave the Fermi level within 0.5 eV of the gap. At 300 K its coefficient is under 100 μV/K in size, so the carriers' own conduction of heat would leave a poor thermoelectric."]}, "run_times": {"this_property": ["r²SCAN+SOC single point with band energies, 10 runs (12 atoms, 48 k-points): from 11 s (bands at 10 k-points) to 96 s (bands at 129 k-points) on 16 vCPUs, summing to 7.3 min.", "r²SCAN+SOC single point with band energies (12 atoms, 48 k-points, bands at 3 k-points): 26 s on 4 vCPUs (AMD EPYC).", "Gaussian-process model of a hybrid's correction to the bands, 3 runs: 2 s each on 4 vCPUs (AMD EPYC), summing to 6 s.", "HSE06+SOC single point with band energies, 2 runs (12 atoms, 24 k-points, light settings): 1.9 min (bands at 12 k-points) and 3.7 min (bands at 18 k-points) on 16 vCPUs (AMD EPYC).", "BoltzTraP2, band interpolation and Boltzmann transport, 3 runs (12 atoms, 16 bands): from 20 s (466 irreducible k-points) to 22 s (738 irreducible k-points) on 4 vCPUs (AMD EPYC), summing to 64 s.", "BoltzTraP2, band interpolation and search for valleys (12 atoms, 16 bands, 228 irreducible k-points): 3 s on 4 vCPUs (AMD EPYC).", "Together these used 3.6 vCPU-hours."]}}